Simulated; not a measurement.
{"formula": "LuFe6Sn6", "space_group": "P6/mmm", "property": "magnetic moments under pressure", "method": {"name": "r²SCAN, from cells of slightly less and more volume with the shape and atoms relaxed, at 0 K", "program": "dft", "known_error": "In our tests of r²SCAN on three strongly magnetic metals, the net moment's fall with pressure was within 12% of the measured one in two of them, but three times too small in YFe₂, and in 29 crystals whose d ln m/d ln V was 1 or more, another meta-GGA found no magnetic order in half, and typically differed by a factor of two in the rest."}, "notes": ["The values leave out spin–orbit coupling.", "The remaining notes are on the crystal's structure and ground state.", "r²SCAN puts the magnetic metals Cr, Fe and Co too low in energy beside many of their compounds, so one that has been made can seem unstable, most of all where that element is among its competing phases. r²SCAN puts grey tin, the reference for Sn, about 0.1 eV per atom too far below white tin, the metal (against the real difference in Mehl et al., arXiv:2010.07168). So a metal's formation energy can be about 0.1 eV too high for each Sn atom, as our fit to measured intermetallics also finds, with a wide scatter. That changes its energy above the hull only where elemental Sn is a competing phase.", "r²SCAN can give a metal moments that are too large, or that the real one lacks, and can choose the wrong order."], "structure": {"cell": {"a": 5.395, "c": 8.932}, "sites": [["Lu", "1a", 0, 0, 0], ["Fe", "6i", 0.5, 0, 0.2468], ["Sn", "2c", "1/3", "2/3", 0], ["Sn", "2d", "1/3", "2/3", 0.5], ["Sn", "2e", 0, 0, 0.3347]], "relaxed_in": "r²SCAN", "starting_structure": "a calculated one from the Materials Project"}, "values": {"log_moment_slope_with_log_volume": 0.75, "hydrostatic_bulk_modulus_GPa": 104}, "ground_state": {"method": "r²SCAN", "program": "dft", "energy_above_hull_meV_per_atom": 59, "magnetic_order": "antiferromagnetic"}, "notes_on_the_results": {"notes": ["With 2% less and more volume (steps of 0.02 in ln V), and the shape and atoms relaxed, in the same magnetic order, the pressure changes by +2.19 and −1.98 GPa, which is a bulk modulus of 104 GPa. Each 1% of volume changes a by 0.35% and c by 0.29%.", "The integral of the spin density's size, which is 1.39 μB per atom, changes by −1.52% when squeezed and by +1.49% when stretched, so d ln m/d ln V is 0.75."]}, "run_times": {"this_property": ["r²SCAN relaxation in a fixed cell, 5 runs (13 atoms, 486 k-points, spin-polarised): from 31 s (2 steps) to 50 s (3 steps) on 16 vCPUs (AMD EPYC), summing to 3.5 min."]}}